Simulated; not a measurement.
{"material": "amorphous SiO₂/largely crystalline HfO₂ with an oxide layer of 50% La and 50% W, at 10.9×10¹⁴ cations/cm²", "family": "thinner and thicker dipole layers between amorphous silica and largely crystalline hafnia", "design": {"dopant": "W", "codopant": "La", "share": 50, "cations": 12}, "added_cations_1e14_per_cm2": {"La": 5.44, "W": 5.44}, "method": "Learned potentials made this structure. NEP89 quenched the two films, and PET-MAD relaxed them, and then, with every mass set to 25 u, melted the middle of the stack at 5000 K, held it at 3200 K for 4.5 ps, cooled it to 1400 K in 9 ps and then to 100 K, and relaxed it. r²SCAN at 500 eV (PAW, Γ point, dipole correction) then relaxed it for up to 12 steps, towards 0.12 eV/Å. Atoms tagged 0 stayed where the potentials put them, and those tagged 2 moved as one body. The undoped stacks' and crystalline oxides' values were calculated beforehand in the DFT code, with the same PAW files. A threshold shift is the vacuum step of a blank, which is the same stack with a layer of HfO₂, less this stack's. The blank's layer has as many cations as this one. What HSE06 adds to the blank is taken from a blank with eight. No cell was tested for whether bonds still join the silica to the hafnia.", "check_against_measurements": "At this dose the method failed its check. With La, Al and Y, mean shifts from the blank were 0.37 V off, where predicting no shift gives 0.29, though the three came out in the measured order. From the stack with no layer, which wasn't the check's zero, they were 0.20 V off. The measured values were interpolated or scaled from other doses, and the other elements and quantities are unchecked at this one. Measured with La alone, in other stacks: −55 mV for each 10¹⁴/cm² (Suarez-Segovia et al., IEEE Electron Device Letters), and −0.35 V from a cap of unknown dose (Sato et al., VLSI Symposium 2008). No measured shift was compared for W.", "limits": "There is no silicon channel, gate metal or fixed charge, and the layer was put at the interface by hand. The potentials have no explicit long-range electrostatics. PET-MAD's energies favour large dipoles more than r²SCAN's do, so it probably exaggerates differences between layers. The slab's free faces can set its gap. The melt's height is fixed by an assumed volume for each oxide, which the added thickness mostly repeats.", "note": "This is one small glass. Its step scatters from glass to glass by 0.6 to 1.2 V, depending on the layer, so only the mean of many is a prediction. A state's shares are as the DFT code divides it among the atoms, and another division would give other shares.", "zero_of_the_shifts": "The blank only adds HfO₂ to HfO₂, which should shift nothing, yet its vacuum step lies 0.41 ± 0.05 V from that of the stack with no layer, for an unknown cause. So the zero of these shifts is unsure by about that much, and those from the blank were mostly more negative than the measured ones.", "threshold_shift_of_all_cells_V": {"mean": -0.725, "standard_error": 0.071, "cells": 125, "mean_from_the_stack_with_no_layer": -0.318}, "r2SCAN": {"vacuum_step_hafnia_less_silica_eV": 0.321, "slab_gap_eV": 1.821, "highest_filled_state_shares": {"O": 0.96, "Si": 0.0, "Hf": 0.04, "La": 0.0, "W": 0.0}, "lowest_empty_state_shares": {"O": 0.39, "Si": 0.02, "Hf": 0.0, "La": 0.0, "W": 0.59}, "threshold_shift_V": -1.378, "largest_force_left_eV_per_angstrom": 1.506, "dopants": {"La": {"effective_coordination_number": 5.52, "oxygen_bond_angstrom": 2.424, "share_of_its_oxygens_on_Si": 0.33, "share_of_its_oxygens_on_Hf": 0.33}, "W": {"effective_coordination_number": 4.11, "oxygen_bond_angstrom": 1.806, "share_of_its_oxygens_on_Si": 0.17, "share_of_its_oxygens_on_Hf": 0.22}}, "Si_O_Si_bridges": 41, "oxygens_on_one_Si": 14, "O_O_bonds": 0}, "structure_from_the_learned_potentials": {"cell_angstrom": [10.5, 10.5, 32.0], "elements": "O Si O O Si O O O Si O O O Si Si O O Si O O Si Si Si O O O O O O O Si Si O O Si O Si Si O Si O O O O O O O Si O O Si O Si O Si O Si O O O Si O O O Si O O Si Si O O O O O O Hf O O Hf O Hf O Hf O O Hf O O O O O O Hf O O Hf Hf O O Hf O Hf O O O O O O Hf Hf Hf O Hf O Hf Hf O Hf O O O O Hf O O O Hf Hf O O Hf O O O Hf O O Hf O O O Hf O O O O La La La O W O O O O W La O O O O W O O W O O W O O W O O O O O O O O O La O O La", "tags": "111010011110011110000000011011011100110100001000111110100110100100001011222122221211212122112121111122112111112221121122112212211222121112221221111111111111111111111111111111111111111", "positions_angstrom": [[9.284, 4.887, 15.162], [10.115, 10.441, 11.453], [5.916, 6.085, 9.198], [5.727, 4.44, 7.376], [1.956, 8.444, 11.606], [9.86, 3.636, 5.976], [4.069, 10.345, 7.715], [7.428, 7.807, 10.331], [10.158, 5.876, 14.261], [6.864, 3.858, 9.753], [3.164, 9.571, 11.405], [3.89, 1.062, 5.372], [5.192, 7.603, 6.16], [6.178, 1.04, 10.821], [0.689, 3.759, 12.587], [3.166, 5.889, 9.356], [1.569, 6.315, 9.408], [2.062, 2.992, 5.725], [9.553, 6.292, 6.134], [6.739, 4.906, 8.534], [4.602, 10.347, 6.17], [10.162, 10.208, 6.602], [0.714, 2.523, 7.912], [4.682, 3.587, 5.288], [3.867, 2.398, 7.631], [4.135, 2.38, 18.804], [7.038, 7.341, 15.208], [0.279, 1.008, 5.805], [8.933, 2.395, 8.981], [8.465, 8.626, 9.408], [3.622, 2.554, 6.011], [0.729, 5.304, 10.357], [10.173, 7.434, 14.704], [6.078, 8.332, 11.065], [6.201, 0.14, 6.337], [4.479, 6.776, 9.004], [10.365, 4.752, 11.641], [0.19, 1.166, 10.471], [4.22, 1.172, 8.657], [3.184, 1.225, 9.91], [7.399, 4.626, 5.4], [4.439, 8.884, 5.462], [8.222, 4.952, 7.847], [5.248, 6.187, 5.366], [5.704, 1.259, 9.284], [1.017, 6.368, 7.842], [5.783, 4.693, 5.784], [9.318, 7.638, 8.47], [3.229, 4.195, 12.985], [4.212, 5.256, 16.429], [0.759, 9.421, 12.049], [1.837, 3.973, 13.744], [9.207, 0.186, 12.737], [8.778, 4.847, 6.301], [6.169, 9.966, 11.155], [7.301, 9.563, 6.84], [8.658, 9.953, 6.061], [0.245, 10.473, 18.471], [1.27, 5.438, 14.422], [10.303, 7.266, 7.226], [7.566, 1.771, 11.108], [10.142, 0.188, 8.156], [4.367, 7.405, 7.531], [8.146, 3.012, 10.238], [7.586, 9.566, 8.442], [0.325, 8.695, 6.572], [10.347, 1.604, 8.924], [0.586, 2.57, 6.297], [9.082, 3.968, 11.095], [6.732, 8.081, 6.437], [9.326, 9.47, 10.428], [1.593, 7.766, 10.161], [8.774, 9.403, 24.697], [5.275, 6.68, 24.897], [1.776, 8.154, 26.282], [8.869, 4.618, 19.507], [3.517, 1.758, 26.706], [0.022, 0.318, 25.176], [5.268, 4.15, 24.7], [0.022, 5.566, 25.183], [10.487, 0.876, 23.102], [5.277, 8.153, 26.287], [10.187, 1.658, 20.645], [2.479, 7.45, 12.739], [7.023, 0.316, 25.184], [0.071, 6.376, 23.166], [7.021, 1.756, 26.711], [0.533, 3.356, 18.287], [0.025, 9.449, 26.65], [1.773, 6.679, 24.894], [0.714, 7.206, 17.925], [8.719, 1.698, 22.312], [1.772, 1.43, 24.89], [5.002, 7.911, 20.906], [8.769, 2.902, 26.287], [1.712, 7.612, 22.876], [2.067, 7.704, 20.901], [5.938, 5.134, 20.517], [9.659, 6.636, 19.28], [9.383, 3.669, 21.97], [1.769, 2.902, 26.284], [7.028, 9.449, 26.66], [6.287, 3.482, 18.732], [2.943, 5.916, 17.204], [3.524, 7.01, 26.706], [3.434, 8.943, 22.707], [3.541, 1.099, 23.126], [5.397, 1.498, 22.397], [0.179, 3.649, 20.301], [2.294, 6.736, 19.073], [0.021, 1.755, 26.707], [3.523, 5.566, 25.181], [8.774, 6.68, 24.896], [3.463, 9.289, 20.619], [10.301, 10.047, 20.544], [8.772, 1.433, 24.894], [1.744, 1.549, 22.379], [4.387, 3.082, 21.456], [3.527, 9.452, 26.658], [0.026, 7.007, 26.711], [10.394, 8.728, 22.189], [8.819, 7.558, 22.874], [5.28, 9.4, 24.701], [5.273, 1.429, 24.897], [9.26, 8.606, 19.523], [8.776, 8.153, 26.284], [7.022, 5.565, 25.185], [7.234, 5.783, 23.084], [10.055, 1.638, 16.32], [3.522, 0.316, 25.18], [7.012, 4.198, 26.661], [1.779, 9.401, 24.697], [6.996, 8.4, 22.602], [5.269, 2.904, 26.286], [7.049, 0.685, 23.151], [8.452, 0.068, 21.126], [5.036, 7.769, 22.906], [8.763, 4.152, 24.703], [7.026, 7.006, 26.712], [1.769, 4.151, 24.7], [7.743, 4.746, 21.463], [0.014, 4.198, 26.657], [3.518, 4.201, 26.658], [0.742, 5.664, 20.034], [6.971, 2.533, 16.406], [8.381, 8.856, 13.807], [6.908, 9.161, 20.227], [4.353, 6.072, 12.781], [4.157, 5.989, 15.003], [6.905, 7.049, 16.918], [6.975, 2.782, 21.731], [6.497, 0.728, 18.413], [8.946, 9.483, 16.166], [4.459, 0.977, 16.471], [10.324, 10.438, 16.736], [2.235, 2.44, 17.068], [1.833, 2.957, 14.976], [4.709, 7.854, 10.248], [4.133, 8.716, 15.547], [6.46, 10.147, 14.726], [3.363, 0.848, 11.76], [1.339, 9.944, 15.931], [3.914, 0.281, 13.624], [4.748, 3.904, 19.943], [8.58, 6.667, 21.06], [5.03, 1.733, 11.776], [5.756, 2.076, 17.623], [6.107, 7.753, 12.551], [9.82, 5.936, 12.632], [4.766, 10.281, 15.105], [4.296, 3.667, 16.559], [3.228, 8.504, 18.796], [1.856, 0.088, 20.968], [5.064, 0.176, 20.955], [2.0, 1.586, 12.406], [5.605, 5.81, 17.202], [3.472, 6.401, 23.116], [3.412, 4.987, 19.567], [1.732, 3.23, 21.467], [1.925, 7.518, 15.672], [8.436, 6.355, 17.557], [6.495, 8.487, 17.801], [8.974, 3.736, 17.092]]}, "structure_after_r2SCAN": {"cell_angstrom": [10.5, 10.5, 32.0], "elements": "O Si O O Si O O O Si O O O Si Si O O Si O O Si Si Si O O O O O O O Si Si O O Si O Si Si O Si O O O O O O O Si O O Si O Si O Si O Si O O O Si O O O Si O O Si Si O O O O O O Hf O O Hf O Hf O Hf O O Hf O O O O O O Hf O O Hf Hf O O Hf O Hf O O O O O O Hf Hf Hf O Hf O Hf Hf O Hf O O O O Hf O O O Hf Hf O O Hf O O O Hf O O Hf O O O Hf O O O O La La La O W O O O O W La O O O O W O O W O O W O O W O O O O O O O O O La O O La", "tags": "111010011110011110000000011011011100110100001000111110100110100100001011222122221211212122112121111122112111112221121122112212211222121112221221111111111111111111111111111111111111111", "positions_angstrom": [[9.188, 5.17, 15.134], [10.141, 10.486, 11.422], [5.92, 6.089, 9.188], [5.727, 4.44, 7.376], [1.945, 8.472, 11.564], [9.86, 3.636, 5.976], [4.069, 10.345, 7.715], [7.417, 7.829, 10.334], [10.131, 6.04, 14.199], [6.866, 3.857, 9.744], [3.139, 9.601, 11.356], [3.89, 1.062, 5.372], [5.192, 7.603, 6.16], [6.174, 1.062, 10.796], [0.671, 3.792, 12.601], [3.168, 5.884, 9.348], [1.572, 6.323, 9.405], [2.062, 2.992, 5.725], [9.553, 6.292, 6.134], [6.739, 4.906, 8.534], [4.602, 10.347, 6.17], [10.162, 10.208, 6.602], [0.714, 2.523, 7.912], [4.682, 3.587, 5.288], [3.867, 2.398, 7.631], [4.28, 3.062, 18.728], [7.022, 7.787, 15.182], [0.279, 1.008, 5.805], [8.926, 2.379, 8.975], [8.466, 8.633, 9.421], [3.622, 2.554, 6.011], [0.748, 5.298, 10.34], [10.215, 7.623, 14.546], [6.062, 8.356, 11.07], [6.201, 0.14, 6.337], [4.479, 6.776, 9.004], [10.369, 4.776, 11.636], [0.25, 1.185, 10.441], [4.22, 1.172, 8.657], [3.191, 1.243, 9.902], [7.399, 4.626, 5.4], [4.439, 8.884, 5.462], [8.222, 4.952, 7.847], [5.248, 6.187, 5.366], [5.716, 1.275, 9.25], [1.017, 6.368, 7.842], [5.783, 4.693, 5.784], [9.318, 7.638, 8.47], [3.194, 4.212, 13.108], [4.192, 5.679, 16.313], [0.739, 9.43, 12.028], [1.764, 4.035, 13.819], [9.274, 0.387, 12.68], [8.778, 4.847, 6.301], [6.139, 9.992, 11.128], [7.301, 9.563, 6.84], [8.658, 9.953, 6.061], [1.086, 11.018, 18.467], [1.214, 5.542, 14.403], [10.303, 7.266, 7.226], [7.561, 1.785, 11.095], [10.142, 0.188, 8.156], [4.367, 7.405, 7.531], [8.154, 3.017, 10.234], [7.586, 9.566, 8.442], [0.325, 8.695, 6.572], [10.347, 1.604, 8.924], [0.586, 2.57, 6.297], [9.095, 3.988, 11.06], [6.732, 8.081, 6.437], [9.313, 9.525, 10.413], [1.581, 7.787, 10.121], [9.075, 10.109, 24.484], [5.576, 7.386, 24.684], [2.077, 8.86, 26.069], [9.124, 5.264, 19.348], [3.818, 2.464, 26.493], [0.323, 1.024, 24.963], [5.569, 4.857, 24.487], [0.323, 6.273, 24.97], [10.779, 1.574, 22.885], [5.578, 8.859, 26.074], [10.485, 2.394, 20.444], [2.483, 7.482, 12.685], [7.324, 1.022, 24.97], [0.369, 7.071, 22.947], [7.322, 2.462, 26.498], [0.648, 3.918, 18.11], [0.326, 10.155, 26.436], [2.074, 7.386, 24.681], [0.91, 8.066, 17.667], [9.018, 2.422, 22.118], [2.073, 2.136, 24.677], [5.302, 8.65, 20.733], [9.07, 3.609, 26.074], [2.036, 8.293, 22.676], [2.342, 8.413, 20.699], [6.298, 5.824, 20.173], [9.867, 7.368, 18.994], [9.69, 4.406, 21.801], [2.07, 3.608, 26.07], [7.329, 10.156, 26.446], [6.499, 4.02, 18.496], [2.957, 6.474, 17.038], [3.826, 7.716, 26.493], [3.732, 9.639, 22.537], [3.849, 1.851, 22.925], [5.696, 2.258, 22.204], [0.453, 4.389, 20.141], [2.532, 7.528, 18.834], [0.322, 2.461, 26.494], [3.824, 6.273, 24.968], [9.075, 7.386, 24.682], [3.758, 10.019, 20.467], [10.654, 10.771, 20.416], [9.073, 2.139, 24.681], [2.052, 2.325, 22.232], [4.718, 3.909, 21.301], [3.828, 10.158, 26.445], [0.327, 7.713, 26.498], [10.683, 9.424, 21.988], [9.116, 8.257, 22.666], [5.581, 10.106, 24.488], [5.574, 2.135, 24.684], [9.583, 9.403, 19.22], [9.077, 8.86, 26.071], [7.323, 6.271, 24.972], [7.528, 6.523, 22.851], [9.955, 1.648, 16.575], [3.823, 1.022, 24.967], [7.314, 4.904, 26.448], [2.08, 10.107, 24.484], [7.308, 9.131, 22.409], [5.57, 3.61, 26.073], [7.347, 1.434, 22.937], [8.769, 0.798, 20.915], [5.354, 8.478, 22.719], [9.064, 4.858, 24.49], [7.328, 7.712, 26.499], [2.07, 4.857, 24.487], [8.035, 5.458, 21.236], [0.316, 4.904, 26.444], [3.819, 4.907, 26.445], [0.967, 6.403, 19.699], [6.889, 3.1, 16.113], [8.572, 9.273, 14.109], [7.195, 9.896, 20.034], [4.39, 6.022, 12.656], [4.158, 6.345, 14.848], [6.898, 7.472, 16.888], [7.291, 3.518, 21.513], [6.606, 1.285, 18.154], [9.096, 9.536, 16.465], [4.469, 1.386, 16.4], [10.527, 10.517, 16.961], [2.228, 2.607, 17.182], [1.677, 3.036, 15.064], [4.709, 7.874, 10.206], [4.267, 9.034, 15.744], [6.508, 10.528, 14.823], [3.374, 0.861, 11.773], [1.283, 10.234, 15.689], [3.926, 0.315, 13.594], [5.003, 4.642, 19.73], [8.862, 7.43, 20.797], [5.024, 1.778, 11.729], [5.798, 2.645, 17.431], [5.997, 7.772, 12.534], [9.827, 5.992, 12.566], [4.8, 10.583, 15.16], [4.209, 4.084, 16.432], [3.514, 9.264, 18.636], [2.182, 0.834, 20.881], [5.362, 0.92, 20.783], [2.019, 1.642, 12.384], [5.591, 6.205, 17.092], [3.782, 7.101, 22.904], [3.728, 5.823, 19.425], [2.046, 3.974, 21.246], [2.005, 7.824, 15.313], [8.488, 6.856, 17.463], [6.518, 8.907, 17.783], [8.99, 4.104, 17.131]]}, "run_times": ["melt and quench of 2 cells with the learned potential PET-MAD, 64 runs (183 atoms): 2,870 to 6,989 s each on 4 vCPUs (AMD EPYC, Intel Xeon).", "r²SCAN relaxation, 127 runs (183 atoms): 169 to 1,057 s each on 16 vCPUs (AMD EPYC, Intel Xeon).", "HSE06 single point, 3 runs (183 atoms): 567 to 1,254 s each on 16 vCPUs (AMD EPYC, Intel Xeon)."]}